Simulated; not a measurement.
{"formula": "Ba2Sb", "space_group": "I4/mmm", "property": "optical response and colour of a metal", "method": {"name": "r²SCAN+rVV10", "program": "dft", "known_error": "In our tests on 21 metals, its reflectance near 633 nm missed the measured one by 4 percentage points in the median, but by 19 to 28 in copper, TiN and AuAl₂, and in an earlier test by 38 in VN."}, "notes": ["The spectrum is that of independent particles, without local fields or spin–orbit coupling. The free electrons' damping isn't calculated, but taken as 0.1 eV. The transitions between bands are smeared by 0.1 eV, and their lifetimes, which would smooth peaks and dips, are left out.", "A reflectance is a flat surface's at normal incidence, and the colour is that of its mirror reflection in daylight. They and ε are means over polarisations. The film is free-standing and has that mean ε, and the sunlight is AM1.5G. The sphere is far smaller than the wavelength, and a value for a range is a mean over photon energy.", "The lowest plasmon is taken as the first energy at which ε₁ rises through zero with an ε₂ under 2, or under 5 if that zero is sharp. The strongest peak of energy loss can lie far higher. Over 8 eV ε₁ often grazes zero, so the plasmon can be many eV wide, and another zero could have counted. Its energy hasn't been tested against measurement."], "structure": {"cell": {"a": 5.195, "c": 18.937}, "sites": [["Ba", "4c", 0, 0.5, 0], ["Ba", "4e", 0, 0, 0.1803], ["Sb", "4e", 0, 0, 0.3661]], "relaxed_in": "r²SCAN+rVV10", "starting_structure": "a calculated one from the Materials Project"}, "values": {"unscreened_plasma_energy_of_free_electrons_eV": 2.07, "least_unscreened_plasma_energy_over_polarisations_eV": 0.54, "polarisation_of_plasmon_and_onset": "across c", "lowest_plasmon_eV": 9.01, "interband_onset_eV": 0.33, "reflectance_percent": {"450 nm": 36, "550 nm": 36, "633 nm": 33, "650 nm": 32}, "permittivity_at_633_nm": {"ε1": 11, "ε2": 6.6}, "interband_ε2": {"0.5 eV": 2.7, "0.75 eV": 5.8, "1 eV": 4.1, "1.25 eV": 4.0, "1.5 eV": 4.6, "2 eV": 7.2, "3 eV": 8.5, "5 eV": 6.6}, "colour_CIELAB": {"L*": 66, "a*": -2, "b*": 0, "C*": 2}, "sunlight_absorbed_by_an_opaque_piece_percent": 68, "daylight_through_a_10_nm_film_percent": 40, "width_of_hyperbolic_range_eV": 0.27, "absorption_of_a_small_sphere_in_water_um2_per_um3": {"400 to 700 nm": 12, "700 to 1350 nm": 5.2}, "mean_interband_ε2_from_800_to_2500_nm": 4.4}, "ground_state": {"method": "r²SCAN+rVV10", "program": "dft", "energy_above_hull_meV_per_atom": 22, "magnetic_order": "none"}, "notes_on_the_results": {"notes": ["The free electrons' plasma energy is 2.07 eV (2.5 across c and 0.5 along c). The plasmon is given for light polarised across c, where the crystal conducts best. That polarisation's ε₁ first rises through zero at 0.91 eV, but with an ε₂ of 5.2 that is too damped to count as a plasmon. The lowest zero that is sharp, or has little loss, is the plasmon at 9.01 eV.", "Up to 8 eV, the mean ε₂ of the transitions between bands has local peaks of 6.0 at 0.8 eV and 11 at 2.4 eV. For light polarised across c, the ε₂ of the transitions between bands first reaches 1 at 0.33 eV. A clear window, in which it stays under 1 just above the plasmon, is looked for only where the plasmon lies under 5 eV.", "At 633 nm, depending on the polarisation, it reflects 31% across c and 38% along c, a contrast of 7 points.", "Between 0.5 and 5 eV, a small sphere of it in water absorbs with its most prominent peak at 0.92 eV, where its cross-section for each volume is 9.3 μm² per μm³ and ε is 0.12 + 5.0i for the polarisation that absorbs most. By 5 eV that cross-section has risen further, to 72. The sphere's plasmon needs ε₁ near −3.5 and a small ε₂.", "From 0.3 eV, the lowest energy that is looked at, to 0.57 eV the crystal is hyperbolic: ε₁ is negative for one polarisation and positive for another, and in both larger in size than ε₂. The loss matters least at 0.34 eV, where ε is −41 + 16i across c and 12 + 2.6i along c. Its upper end is set by the negative ε₁, where ε is −6.2 + 6.7i across c."]}, "run_times": {"this_property": ["r²SCAN+rVV10 single point with independent-particle optics (6 atoms, 243 k-points, 87 empty bands): 9.9 min on 4 vCPUs (AMD EPYC)."]}}